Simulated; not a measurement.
{"formula": "KSrRu2O8", "space_group": "C2/m", "property": "relaxed structure and formation energy", "method": {"name": "r²SCAN", "program": "dft", "known_error": "On oxides and halides in our tests, it missed measured formation enthalpies by 0.07 eV per atom and volumes by 1% on average. Its competing phases and elements may have used any of our builds. Put on one zero, their energies agreed within 0.13 meV per atom in nine of ten, but about one magnetic run in fifty ended in another state."}, "notes": ["The hull is built from a list of measured and predicted phases of these elements, in the same method. Most of those were relaxed by a learned potential and then loosely by DFT, which in a few left the potential's cell as it was.", "In our tests the cohesive energies of 22 transition metals missed by 0.4 eV per atom on average, and a compound carries its elements' errors in proportion.", "The states at the Fermi level are averaged over about 0.1 eV.", "A label such as O1 counts that element's sites, in the structure's order.", "The formation energy is relative to bcc K, fcc Sr (ferromagnetic in r²SCAN, unlike the real metal; the moments lower that metal by about 8 meV per Sr atom), hcp Ru and O₂ molecules.", "Our list of phases has no other structure of this formula, so none was compared.", "Without a U, r²SCAN can turn an insulating oxide or halide with moments into a metal.", "The calculation leaves out spin–orbit coupling, which is strong on Ru, and can change or remove the moments, and with them the order and any gap.", "r²SCAN can give a metal moments that are too large, or that the real one lacks, and can choose the wrong order."], "caution": "Some of these results are doubtful; see the notes after them.", "structure": {"cell": {"a": 10.478, "b": 6.147, "c": 6.741, "beta": 110.65}, "sites": [["K", "2a", 0, 0, 0], ["Sr", "2d", 0, 0.5, 0.5], ["Ru", "4i", 0.2172, 0, 0.6906], ["O", "4i", 0.1736, 0, 0.4159], ["O", "4i", 0.3946, 0, 0.7915], ["O", "8j", 0.142, 0.2266, 0.7623]], "relaxed_in": "r²SCAN", "before_relaxation": {"source": "a calculated one from the Alexandria database", "space_group": "C2/m", "cell": {"a": 10.929, "b": 6.319, "c": 6.864, "beta": 109.87}, "sites": [["K", "2a", 0, 0, 0], ["Sr", "2d", 0, 0.5, 0.5], ["Ru", "4i", 0.2082, 0, 0.6751], ["O", "4i", 0.1574, 0, 0.4022], ["O", "4i", 0.3806, 0, 0.7665], ["O", "8j", 0.1393, 0.2269, 0.7519]]}}, "values": {"formation_energy_eV_per_atom": -1.453, "energy_above_hull_meV_per_atom": 68, "cohesive_energy_eV_per_atom": 4.62, "band_gap_eV": 0.0, "states_at_fermi_level_per_eV_per_atom": 0.37, "unenhanced_sommerfeld_coefficient_mJ_per_K2_per_mol_of_atoms": 0.88, "density_g_per_cm3": 3.73, "volume_Å3_per_atom": 16.93, "magnetic_order": "ferromagnetic", "kind_of_order_is_decided_in_this_method": false, "net_moment_μB_per_formula_unit": 3.0, "dimensions_of_bonding": 3, "is_polar": false, "nearest_neighbours_Å": {"Ru–O": 1.74, "Sr–O": 2.51, "K–O": 2.75}, "neighbours": {"K": "10 O (2 at 2.75, 4 at 2.90 and 4 at 3.40 Å) [4 more O at 3.90 Å]", "Sr": "6 O (4 at 2.51 and 2 at 2.57 Å) [SrO₆ octahedron, angles 77 to 103°; 2 more O at 3.26 Å]", "Ru": "4 O (2 at 1.74 and 2 at 1.75 Å) [RuO₄ tetrahedron, angles 105 to 115°]", "O1": "1 Ru at 1.74 Å and 1 K at 2.75 Å", "O2": "1 Ru at 1.74 Å, 1 Sr at 2.57 Å and 2 K at 3.40 Å", "O3": "1 Ru at 1.75 Å, 1 Sr at 2.51 Å and 1 K at 2.90 Å"}, "shortest_distances_of_other_pairs_Å": {"K–Ru": 3.59, "Sr–Ru": 3.62}, "lowest_mixture_of_other_formulas": [{"formula": "K3Ru2O8", "space_group": "R-3m", "share_of_atoms": 0.361, "formation_energy_eV_per_atom": -1.384, "structure_is_from": "Alexandria"}, {"formula": "SrRuO4", "space_group": "I4_1/a", "share_of_atoms": 0.333, "formation_energy_eV_per_atom": -1.81, "structure_is_from": "our own calculations"}, {"formula": "SrRu2O6", "space_group": "P-31m", "share_of_atoms": 0.25, "formation_energy_eV_per_atom": -1.666, "structure_is_from": "the Materials Project"}, {"formula": "O2", "space_group": "C2/m", "share_of_atoms": 0.056, "formation_energy_eV_per_atom": -0.028, "structure_is_from": "the Materials Project"}], "energy_above_that_mixture_meV_per_atom": 68}, "notes_on_the_results": {"notes": ["DFT reaches this structure both by itself and after a learned potential has taken the relaxation's first steps. No distortion of lower symmetry was looked for, except any that an order of spins or orbitals brings, so the crystal may be unstable against one.", "Through its 6 O, Sr shares corners with 6 Ru. Through its 4 O, Ru shares corners with 3 Sr. That count leaves out K.", "The magnetic order is undecided, since the lowest states are too close to rank with confidence.", "Any gap is under 0.05 eV. Its Fermi level lies about 0.2 eV below a gap of about 0.5 eV, with 1 hole between them for every 12 atoms."]}, "run_times": {"relaxation_and_ground_state": ["The learned potential PET-MAD, first guess at the structure, which DFT may not use (12 atoms): 13 s on 4 vCPUs (AMD EPYC).", "r²SCAN single point, 3 runs (12 atoms): from 14 s (144 k-points, light settings) to 18 s (48 k-points, spin-polarised) on 4 vCPUs (Intel Xeon), summing to 48 s.", "r²SCAN single point, 20 runs (spin-polarised): from 7 s (12 atoms, 144 k-points, light settings) to 3.3 min (48 atoms, 120 k-points) on 16 vCPUs, summing to 9.1 min.", "r²SCAN relaxation, 3 runs (spin-polarised): from 6 s (12 atoms, 75 k-points, 6 steps) to 2.1 min (48 atoms, 50 k-points, 10 steps) on 16 vCPUs, summing to 2.4 min.", "r²SCAN single point with band energies, 2 runs (12 atoms, 480 k-points, spin-polarised): 51 s (bands at 65 k-points) and 56 s (bands at 334 k-points) on 16 vCPUs (Intel Xeon).", "Together these used 3.6 vCPU-hours."]}}